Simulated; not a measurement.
{"series": "A free film of tetragonal (P4₂/nmc) ZrO2 with (100) faces, 8 layers of cations thick, bare", "what_changes": "the strain", "about": "These values are gathered from the members' own records, and the series may have further members that aren't given here. A pair of members is compared in the methods that have both. The methods disagree on it if two put it in opposite orders, each by more than any stated margin, and it's otherwise too close to tell if one is within that margin. Signs are counted likewise. A percentage is null where the mean size is within the margin. Agreement between methods doesn't show that they're right.", "quantities": [{"quantity": "the film's energy over the compound's usual crystal, in meV per cation", "methods_and_checks": ["Single points, in VASP unless another code is named, on r²SCAN+rVV10 structures that the learned potential PET-MAD searched, at 0 K with static nuclei. One-shot HSE06 is HSE06's energy and levels on r²SCAN+rVV10's orbitals, without self-consistency. r²SCAN+rVV10's bare surface energies, as means over Wulff shapes, against 17 measured on oxides, nearly all by calorimetry on powders: 28% off on average (our mark is 25%), and 7 are too large in size; the changes between them are 79% off (mark 50%), and 37 of 49 go the right way. This missed our marks. The measurements disagree too: monoclinic ZrO2 has 3.45 J/m² by its heat of solution (Radha et al., 2009), and 1.93 by that of adsorbing water (Drazin and Castro, 2015). r²SCAN+rVV10's shifts of the outer atoms, against 18 from diffraction on TiO2, Al2O3, MgO and ZnO: 64% off on average (our mark is 40%), and 12 are too large in size; 16 of 18 have the right sign. This missed our marks. A search with twice the effort, from another seed, found a lower form, by over 0.02 J/m², in 0 of 40 bare films that keep their phase. The largest gain was 0.00 J/m², or 0% of their mean surface energy. The records give the forms so found, but a film with no such start may have missed as much."], "members": [{"member": "at -3% biaxial strain", "note": "It has left its phase, as it was cut.", "r²SCAN+rVV10": 546.0, "r²SCAN": 488.6, "PBEsol": 463.4, "LDA": 519.6, "one-shot HSE06": 460.0, "HSE06": 459.2}, {"member": "at -1.5% biaxial strain", "note": "It has left its phase, as it was cut.", "r²SCAN+rVV10": 527.0, "r²SCAN": 473.9, "PBEsol": 427.6, "LDA": 464.7, "one-shot HSE06": 442.5, "HSE06": 440.9}, {"member": "at its crystal's own lattice", "note": "It has left its phase, as it was cut.", "r²SCAN+rVV10": 522.7, "r²SCAN": 462.7, "PBEsol": 427.0, "LDA": 481.2, "one-shot HSE06": 436.6, "HSE06": 435.0}, {"member": "at +1.5% biaxial strain", "note": "A film that we count as having left this phase is 0.36 J/m² lower in r²SCAN+rVV10. Any faces with which it leaves its phase are passed over, so its faces needn't be those that it has at other thicknesses.", "r²SCAN+rVV10": 654.5, "r²SCAN": 595.4, "PBEsol": 576.9, "LDA": 650.4, "one-shot HSE06": 591.5, "HSE06": 589.9}, {"member": "at +3% biaxial strain", "note": "It has left its phase, as it was cut.", "r²SCAN+rVV10": 593.4, "r²SCAN": 519.7, "PBEsol": 501.0, "LDA": 589.3, "one-shot HSE06": 503.9, "HSE06": 502.5}, {"member": "with its lattice free", "note": "It has left its phase, as it was cut. DFT relaxed no start in that phase.", "r²SCAN+rVV10": 409.2, "r²SCAN": 349.4, "PBEsol": 310.2, "LDA": 362.3, "one-shot HSE06": 316.6, "HSE06": 315.3}], "agreement": {"margin": 3.0, "all methods": {"on_each_member's_sign": {"agree": 6, "disagree": 0}, "on_each_pair's_order": {"agree": 14, "disagree": 1}}, "r²SCAN against r²SCAN+rVV10": {"on_each_member's_sign": {"agree": 6, "disagree": 0}, "on_each_pair's_order": {"agree": 15, "disagree": 0}, "mean_difference": -60.5, "mean_absolute_difference_as_percent_of_the_mean_size": 11.2, "mean_absolute_difference_in_changes_between_members_as_percent_of_their_mean_size": 7.6}, "PBEsol against r²SCAN+rVV10": {"on_each_member's_sign": {"agree": 6, "disagree": 0}, "on_each_pair's_order": {"agree": 14, "disagree": 0, "too_close_to_tell": 1}, "mean_difference": -91.1, "mean_absolute_difference_as_percent_of_the_mean_size": 16.8, "mean_absolute_difference_in_changes_between_members_as_percent_of_their_mean_size": 11.1}, "LDA against r²SCAN+rVV10": {"on_each_member's_sign": {"agree": 6, "disagree": 0}, "on_each_pair's_order": {"agree": 14, "disagree": 1}, "mean_difference": -30.9, "mean_absolute_difference_as_percent_of_the_mean_size": 5.7, "mean_absolute_difference_in_changes_between_members_as_percent_of_their_mean_size": 29.8}, "one-shot HSE06 against r²SCAN+rVV10": {"on_each_member's_sign": {"agree": 6, "disagree": 0}, "on_each_pair's_order": {"agree": 15, "disagree": 0}, "mean_difference": -83.6, "mean_absolute_difference_as_percent_of_the_mean_size": 15.4, "mean_absolute_difference_in_changes_between_members_as_percent_of_their_mean_size": 11.2}, "HSE06 against r²SCAN+rVV10": {"on_each_member's_sign": {"agree": 6, "disagree": 0}, "on_each_pair's_order": {"agree": 15, "disagree": 0}, "mean_difference": -85.0, "mean_absolute_difference_as_percent_of_the_mean_size": 15.7, "mean_absolute_difference_in_changes_between_members_as_percent_of_their_mean_size": 11.1}}}, {"quantity": "the film's gap, in eV", "methods_and_checks": ["Single points, in VASP unless another code is named, on r²SCAN+rVV10 structures that the learned potential PET-MAD searched, at 0 K with static nuclei. One-shot HSE06 is HSE06's energy and levels on r²SCAN+rVV10's orbitals, without self-consistency. The crystals' ionisation energies in HSE06, one-shot or self-consistent, against 9 from photoemission on oxides and GaN: 7% off on average (our mark is 10%), and 3 are too large in size; the changes between them are 71% off (mark 50%), and 24 of 27 go the right way. This missed our marks. A search with twice the effort, from another seed, found a lower form, by over 0.02 J/m², in 0 of 40 bare films that keep their phase. The largest gain was 0.00 J/m², or 0% of their mean surface energy. The records give the forms so found, but a film with no such start may have missed as much. One-shot gaps are wider than self-consistent ones by 10% in TiO2, 32% in CeO2, and within 5% of them in our other compounds that had both."], "members": [{"member": "at -3% biaxial strain", "note": "It has left its phase, as it was cut.", "r²SCAN+rVV10": 3.58, "one-shot HSE06": 4.81, "HSE06": 4.7}, {"member": "at -1.5% biaxial strain", "note": "It has left its phase, as it was cut.", "r²SCAN+rVV10": 3.88, "one-shot HSE06": 5.06, "HSE06": 4.96}, {"member": "at its crystal's own lattice", "note": "It has left its phase, as it was cut.", "r²SCAN+rVV10": 4.02, "one-shot HSE06": 5.2, "HSE06": 5.1}, {"member": "at +1.5% biaxial strain", "note": "A film that we count as having left this phase is 0.36 J/m² lower in r²SCAN+rVV10. Any faces with which it leaves its phase are passed over, so its faces needn't be those that it has at other thicknesses.", "r²SCAN+rVV10": 3.71, "one-shot HSE06": 4.91, "HSE06": 4.8}, {"member": "at +3% biaxial strain", "note": "It has left its phase, as it was cut.", "r²SCAN+rVV10": 4.19, "one-shot HSE06": 5.4, "HSE06": 5.28}, {"member": "with its lattice free", "note": "It has left its phase, as it was cut. DFT relaxed no start in that phase.", "r²SCAN+rVV10": 4.4, "one-shot HSE06": 5.59, "HSE06": 5.5}], "agreement": {"margin": 0.05, "all methods": {"on_each_member's_sign": {"agree": 6, "disagree": 0}, "on_each_pair's_order": {"agree": 15, "disagree": 0}}, "one-shot HSE06 against r²SCAN+rVV10": {"on_each_member's_sign": {"agree": 6, "disagree": 0}, "on_each_pair's_order": {"agree": 15, "disagree": 0}, "mean_difference": 1.2, "mean_absolute_difference_as_percent_of_the_mean_size": 30.2, "mean_absolute_difference_in_changes_between_members_as_percent_of_their_mean_size": 6.2}, "HSE06 against r²SCAN+rVV10": {"on_each_member's_sign": {"agree": 6, "disagree": 0}, "on_each_pair's_order": {"agree": 15, "disagree": 0}, "mean_difference": 1.09, "mean_absolute_difference_as_percent_of_the_mean_size": 27.6, "mean_absolute_difference_in_changes_between_members_as_percent_of_their_mean_size": 4.6}}}]}